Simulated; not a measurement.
{"formula": "Pb2ZrTiO6", "space_group": "P4mm", "property": "point defect", "of": {"defect": "interstitial H"}, "method": {"name": "HSE06 supercell at one k-point, with the atoms held where r²SCAN left them after a search in PBEsol, and corrected for its size", "program": "VASP 6.6.1, with our DFT code for the band gap and the permittivities, and pydefect 0.10.1 for the correction", "known_error": "This sort of defect wasn't checked systematically, but donors' levels deeper than 0.1 eV were 0.3 eV from measured ones on average, and anion vacancies' 0.5 eV."}, "notes": ["Charges from +1 to −1 were calculated, in a supercell of 80 atoms whose images lie 11.3 Å apart. There, at one mean-value k-point, away from Γ, VASP relaxed twelve defect structures with PBEsol, and then, with r²SCAN, the best at each charge that the defect held. A relaxation stops, often at its first step in the second functional, once it is predicted to gain under 4 meV more in the first or 8 meV in the second, and that gain is counted. One that runs out of steps may have up to 50 meV left. The size correction (after Kumagai and Oba) uses a static permittivity of 20 to 161 by axis.", "Only its likeliest places were calculated, so a lower one may have been missed. Only the nearest neighbours are listed, so longer bonds may be left out.", "The remaining notes are on the crystal's structure and ground state.", "The gap in r²SCAN is typically 20 to 30% too narrow, by our tests.", "With spin–orbit coupling a gap in r²SCAN is usually too narrow, so it needn't be nearer the real one than the gap without."], "caution": "Some of these results are doubtful; see the notes after them.", "values": {"host_band_gap_eV": 3.47, "stable_charges": [1, 0, -1], "transition_levels": [{"charges": "+1/0", "above_valence_band_eV": 2.96, "below_conduction_band_eV": 0.51}, {"charges": "0/-1", "above_valence_band_eV": 3.47, "below_conduction_band_eV": 0.0}]}, "structure": {"cell": {"a": 5.646, "c": 4.324}, "sites": [["Pb", "2c", 0.5, 0, 0], ["Zr", "1a", 0, 0, 0.4384], ["Ti", "1b", 0.5, 0.5, 0.4486], ["O", "1a", 0, 0, 0.8948], ["O", "1b", 0.5, 0.5, 0.8516], ["O", "4d", 0.2584, 0.2584, 0.3537]], "relaxed_in": "r²SCAN", "starting_structure": "a calculated one from the Materials Project"}, "ground_state": {"method": "r²SCAN", "program": "our DFT code", "energy_above_hull_meV_per_atom": 21, "magnetic_order": "none"}, "notes_on_the_results": {"notes": ["VASP then ran HSE06 on three of the defect's structures and on the perfect cell, with the atoms held. Those are the states that were stable in r²SCAN or might become so, and the hybrid hasn't tested any other charge. The valence-band top is the perfect cell's highest level, moved by r²SCAN's step from its k-point to the true top, and the gap of 3.5 eV is HSE06's by our DFT code. These values leave out spin–orbit coupling, which narrows the ground state's gap by 0.18 eV.", "As the Fermi level rises through the gap, the defect's charge goes from +1 to 0, then −1. (+1/0) lies 2.96 eV above the valence-band top and 0.51 eV below the conduction-band bottom. (0/−1) lies 3.47 eV above the valence-band top and 0.00 eV below the conduction-band bottom.", "Counting from the valence-band top, the study from r²SCAN's energies, in the same gap, has (+1/0) at 2.85 eV; (0/−1) unsettled at 3.35 eV. That study's energy at a charge of 0 isn't plain r²SCAN's, whose self-interaction tends to spread a carrier. The trapped electron's energy is taken from its orbital, as calculated in the same structure without that carrier.", "At a charge of +1, it has 1 O at 0.97 Å. At a charge of 0, with one unpaired electron and 89% of the atoms' spin on one Ti, it has 1 O at 0.97 Å. At a charge of −1, it has 1 Zr at 1.96 Å, 1 Pb at 1.98 Å and 2 O at 2.14 to 2.17 Å.", "At a charge of 0, HSE06 leaves a force of 0.8 eV/Å, net of any in the perfect cell, on an atom, so that state might gain up to some tenths of an eV by relaxing. With self-interaction taken out, the study in r²SCAN traps an electron 0.63 eV from the conduction-band bottom, at a charge of 0. Methods can differ by half an eV or more on such a carrier, even on one structure.", "The level (0/−1) lies so near the conduction-band bottom that the charge −1 may not be stable. In the study in r²SCAN, the last electron at a charge of −1 is bound hardly more deeply, if at all, than one that traps itself in the perfect crystal, which gains 0.32 eV with its self-interaction avoided. So it may belong or pass to the host, and that charge may not be stable. In such a compound of Pb and Ti, HSE06's gap may be too wide as well as too narrow, and the levels' depths err with it."]}, "run_times": {"this_property": ["Our DFT code, r²SCAN single point (10 atoms, 72 k-points): 4 s on 4 vCPUs (AMD EPYC 9R45).", "Our DFT code, HSE06 single point with band energies (10 atoms, 64 k-points, bands at 2 k-points): 24 s on 16 vCPUs (Intel Xeon 6975P-C).", "Our DFT code, r²SCAN single point with band energies (10 atoms, 175 k-points, bands at 4 k-points): 6 s on 4 vCPUs (AMD EPYC).", "Our DFT code, r²SCAN DFPT Γ-point phonons, permittivity and Born charges with their ground state (10 atoms, 72 k-points, further k-points of its own for the field's response): 61 s on 4 vCPUs (Intel Xeon 6975P-C).", "Our DFT code, r²SCAN DFPT Γ-point phonons with their ground state (10 atoms, 250 k-points): 62 s on 4 vCPUs (Intel Xeon 6975P-C).", "pydefect, finite-size charge corrections, 18 runs: 2 to 3 s each on 4 vCPUs, summing to 49 s.", "Its runs, timed or not, include those on the perfect crystal, and the semilocal search for the defect's structures."]}}